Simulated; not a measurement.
{"formula": "Cd3O2S", "space_group": "Cc", "property": "point defect", "of": {"defect": "S on O's site", "site": ["O", "4a", 0.4116, 0.2587, 0.6427]}, "method": {"name": "r²SCAN supercell at one k-point, searched from several starting structures in PBEsol, corrected for its size, and set against HSE06's band edges", "program": "VASP 6.6.1, with our DFT code for the band edges and the permittivity, and pydefect 0.10.1 for the correction"}, "notes": ["An electron that might trap itself beside it wasn't sought. Only the nearest neighbours are listed, so longer bonds may be left out.", "The remaining notes are on the crystal's structure and ground state.", "The gap of an oxide of Zn, Cd, In or tetravalent Sn in r²SCAN is often half the real one."], "caution": "Some of these results are doubtful; see the notes after them.", "values": {"stable_charges": null, "transition_levels": null, "formation_energy_with_fermi_level_at_valence_band_top_eV": null, "formation_energy_with_fermi_level_in_mid_gap_eV": null}, "structure": {"cell": {"a": 6.493, "b": 11.371, "c": 6.449, "beta": 108.76}, "sites": [["Cd", "4a", 0, 0.0804, 0], ["Cd", "4a", 0.0561, 0.2263, 0.5059], ["Cd", "4a", 0.0568, 0.3956, 0.0427], ["O", "4a", 0.4116, 0.2587, 0.6427], ["O", "4a", 0.4101, 0.4185, 0.1387], ["S", "4a", 0.4112, 0.0903, 0.1324]], "relaxed_in": "r²SCAN", "starting_structure": "a calculated one from the Alexandria database"}, "ground_state": {"method": "r²SCAN", "program": "our DFT code", "energy_above_hull_meV_per_atom": 88, "magnetic_order": "none"}, "notes_on_the_results": {"notes": ["Charges from +2 to −2 were calculated, in a supercell of 48 atoms whose images lie 9.9 Å apart. There, at one mean-value k-point, away from Γ, VASP relaxed 16 defect structures with PBEsol, and then, with r²SCAN, the best at each charge that the defect held. A relaxation stops, often at its first step in the second functional, once it is predicted to gain under 4 meV more in the first or 8 meV in the second, and that gain is counted. One that runs out of steps may have up to 50 meV left. The size correction (after Kumagai and Oba) uses a static permittivity of 10.9 to 11.1 by axis, from our DFT code's perturbation theory with r²SCAN. That functional gives this crystal a direct gap of only 0.42 eV, so the permittivity is a rough one, from a coarse k-mesh that avoids the points of high symmetry. Of two sites it is on the one that is lowest at a charge of 0, by 0.05 eV in PBEsol. Its other charges were started only there, and on another site its levels may differ.", "The band edges are HSE06's, by our DFT code, 1.1 eV apart. Aligned by the mean electrostatic potential, HSE06's valence-band top lies 0.50 eV below r²SCAN's, and its conduction-band bottom 0.24 eV above r²SCAN's, whose gap is 0.41 eV with the supercell's settings. Unless it is said below, a deep level stays put while those edges move, so its depth changes by that edge's shift.", "The defect's levels aren't settled, since at a charge of +2 the whole cell rearranged. Started from the same rearrangement, the perfect supercell gains nothing that matters in PBEsol, so the rearrangement is the defect's own, and reaches too far for this cell.", "The study goes on without counting those runs of the defect, so none of the numbers below is settled. That leaves no calculated state at a charge of +2, though one there may be stable. It may lie far lower, so any formation energy below may be far too high, and any charge beyond those that were calculated is a guess. The states that are counted give no level in the gap.", "At a charge of 0, it has 4 Cd at 2.46 to 2.51 Å, where O had 4 Cd at 2.19 to 2.23 Å.", "Formation energy, not settled: 0.18 eV with the Fermi level in mid-gap (0.18 eV at the valence-band top and 0.18 eV at the conduction-band bottom), under the conditions of growth that favour the defect most, with chemical potentials, counted from the elements at 0 K, of −1.00 eV for S and −1.90 eV for O, in equilibrium with solid CdO from the Materials Project and solid CdS from the Materials Project. These energies put the crystal 88 meV per atom above its competing phases of other formulas, so it is taken as level with them, which narrows the chemical potentials' range or fixes them.", "At a charge of +2 at least one starting structure didn't settle, or rearranged the whole cell, and is left out.", "These further numbers aren't settled. A state at a charge of +2 isn't counted, since the whole cell rearranged. If it is counted, then by r²SCAN's own states, at +2 and 0, (+2/0) lies 0.08 eV above the valence-band top."], "on_the_method": {"known_error": "This sort of defect wasn't checked systematically, but donors' levels deeper than 0.1 eV were 0.4 eV from measured ones on average, and anion vacancies' 0.6 eV; formation energies were 0.5 eV off for Schottky and Frenkel pairs, nearly all in halides, and a like calculation of neutral oxygen vacancies was 0.8 eV off."}}, "run_times": {"this_property": ["Our DFT code, r²SCAN single point (12 atoms, 36 k-points): 7 s on 4 vCPUs (AMD EPYC 9R45).", "Our DFT code, HSE06 single point (12 atoms, 80 k-points): 84 s on 16 vCPUs (Intel Xeon).", "Our DFT code, r²SCAN single point with band energies (12 atoms, 100 k-points, bands at 4 k-points): 21 s on 4 vCPUs (Intel Xeon 6975P-C).", "Our DFT code, r²SCAN DFPT permittivity and Born charges with their ground state (12 atoms, 36 k-points): 15 min on 4 vCPUs (Intel Xeon Platinum 8488C).", "Our DFT code, r²SCAN DFPT Γ-point phonons with their ground state (12 atoms, 36 k-points): 75 min on 4 vCPUs (Intel Xeon 6975P-C).", "pydefect, finite-size charge corrections, 14 runs: 2 to 3 s each on 4 vCPUs (Intel Xeon), summing to 32 s.", "Its runs, timed or not, include those on the perfect crystal, and any on an element, but not those behind its hull of competing phases."]}}